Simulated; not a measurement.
{"formula": "K5AgBr6", "space_group": "C2/m", "property": "orbital make-up of the electronic states", "method": {"name": "r²SCAN+rVV10, with Löwdin's projections of the states", "program": "our DFT code", "known_error": "In our tests on 61 crystals, our DFT code and VASP agreed within 0.05 eV on a centre and 1 point on a share nine times in ten, but another choice of orbitals often changes a share by 10 to 60% of itself, and typically moves a centre by 0.1 eV, or by 0.3 for an early metal's d and 0.7 for a metal's p."}, "notes": ["Our DFT code projects the states on free atoms' orbitals, made orthogonal by Löwdin's method, and our own script averages over energy, so counts and shares are approximate.", "A shell's centre is the mean energy of the middle 80% of its filled states, over all its element's atoms, and its marks are the means around their 10% and 90% points. Its count includes its share of the bonds, so a formally empty shell has one too.", "Energies are from the valence-band top, and states are counted down to −12 eV, or −17 for K 3p and Br 4p. A shell may have gaps between its marks, so its centre is a mean and needn't be a level. Weight in a distant band can pull a mark far out, and the centre too.", "The shares of the highest filled and the lowest empty state are means over any states that are degenerate with them. Those within 0.3 eV can differ, since a flatter band nearby can outweigh that state.", "These states are calculated without spin–orbit coupling, which would split Br 4p.", "The remaining notes are on the crystal's structure and ground state.", "r²SCAN+rVV10 puts Cu's and Ag's filled d levels too high, so such a compound's gap is typically 1 to 2 eV too narrow, and can close."], "caution": "Some of these results are doubtful; see the notes after them.", "structure": {"cell": {"a": 7.828, "b": 13.585, "c": 7.814, "beta": 109.52}, "sites": [["K", "2a", 0, 0, 0], ["K", "4g", 0, 0.3293, 0], ["K", "4h", 0, 0.1659, 0.5], ["Ag", "2d", 0, 0.5, 0.5], ["Br", "4i", 0.2712, 0, 0.7344], ["Br", "8j", 0.2355, 0.3435, 0.7372]], "relaxed_in": "r²SCAN+rVV10", "starting_structure": "a calculated one from the Alexandria database"}, "values": {"filled_shells": {"K 3p": {"electrons_per_atom": 6.0, "centre_eV": -12.26, "lower_mark_eV": -12.5, "upper_mark_eV": -12.1}, "Ag 4d": {"electrons_per_atom": 10.0, "centre_eV": -1.53, "lower_mark_eV": -2.4, "upper_mark_eV": -0.2}, "Br 4p": {"electrons_per_atom": 5.7, "centre_eV": -1.46, "lower_mark_eV": -2.3, "upper_mark_eV": -0.7}}, "shares_within_0.3_eV_of_the_valence_band_top_percent": {"Br 4p": 57, "Ag 4d": 41, "the rest": 2}, "shares_within_0.3_eV_of_the_conduction_band_bottom_percent": {"Br 4p": 6, "the rest": 94}, "shares_of_the_highest_filled_state_percent": {"Br 4p": 59, "Ag 4d": 40, "the rest": 1}, "shares_of_the_lowest_empty_state_percent": {"Br 4p": 3, "the rest": 97}}, "ground_state": {"method": "r²SCAN+rVV10", "program": "our DFT code", "energy_above_hull_meV_per_atom": 27, "magnetic_order": "none"}, "notes_on_the_results": {"notes": ["The highest energy at which K 3p holds most of the states is −11.95 eV, and the next band begins 9.25 eV above that.", "The rest of the states lies in shells that aren't named, such as most elements' outer s, or in no orbital, as between the atoms. At the conduction-band bottom it is so large that the named shells are a poor description. Most metals' empty p shells aren't projected on, so their neighbours' counts and shares take in part of that weight."]}, "run_times": {"this_property": ["Our DFT code, r²SCAN+rVV10 single point with density of states (12 atoms, 4×4×4 k-mesh, 648-point k-mesh for the density of states): 43 s on 16 vCPUs (Intel Xeon)."]}}